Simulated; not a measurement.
{"formula": "TlAg3TiTe4", "space_group": "P-43m", "property": "refractive index and optical absorption", "method": {"name": "r²SCAN+rVV10 by independent particles, moved to HSE06's gap, without excitons, local fields, phonons or spin–orbit coupling", "program": "dft", "known_error": "In our tests on 54 crystals with direct gaps over 1.2 eV, it missed the refractive index measured below the gap by 3% on average, while Abbe numbers were about a quarter too high, and absorption near the edge was often only half the measured."}, "notes": ["If p, d or f levels of Tl and Te form a band edge, spin–orbit coupling mixes them, which can brighten a weak or forbidden transition, though not one that parity forbids.", "The onsets share the error of HSE06's gap. In our tests on 56 compounds of Tl, Pb or Bi, HSE06 without spin–orbit coupling missed the measured gap by 0.5 eV on average, and was usually too wide.", "The remaining notes are on the crystal's structure and ground state.", "r²SCAN+rVV10 puts Cu's and Ag's filled d levels too high, so such a compound's gap is typically 0.6 to 1.1 eV too narrow, and can close.", "With spin–orbit coupling a gap in r²SCAN+rVV10 is usually too narrow, so it needn't be nearer the real one than the gap without."], "caution": "Some of these results are doubtful; see the notes after them.", "structure": {"cell": {"a": 6.672}, "sites": [["Tl", "1a", 0, 0, 0], ["Ag", "3c", 0, 0.5, 0.5], ["Ti", "1b", 0.5, 0.5, 0.5], ["Te", "4e", 0.2726, 0.2726, 0.2726]], "relaxed_in": "r²SCAN+rVV10", "starting_structure": "a calculated one from the Open Quantum Materials Database"}, "values": {"refractive_index_at_long_wavelengths": 2.83, "electronic_permittivity": 8.04, "refractive_index_at_589_nm": 3.49, "abbe_number": null, "onset_of_direct_absorption_at_1_per_μm_eV": 2.2, "onset_above_band_gap_eV": 0.32, "onset_of_direct_absorption_at_10_per_μm_eV": 2.41, "direct_absorption_at_589_nm_per_μm": 0, "efficiency_of_an_ideal_solar_cell_0.5_μm_thick_by_direct_absorption_percent": 15.3}, "ground_state": {"method": "r²SCAN+rVV10", "program": "dft", "energy_above_hull_meV_per_atom": 85, "magnetic_order": "none"}, "notes_on_the_results": {"notes": ["Every transition is moved up by 0.55 eV, which makes the least direct gap 2.17 eV, as in HSE06. The band gap in HSE06 is 1.88 eV, and without phonons nothing is absorbed between the two.", "The transition across r²SCAN+rVV10's least direct gap, at M, is forbidden or nearly so: its Kane energy 2|p|²/m is under 0.01 eV. The first transition at that point whose mean Kane energy is 1 eV or more lies 0.81 eV higher.", "Up to 9 eV, the mean ε₂, smoothed by 0.1 eV, has peaks of 12 at 2.9 eV, 10 at 4.7 eV and 9.2 at 6.6 eV.", "The index rises by 0.9298 from 656 to 486 nm, for an Abbe number of 2.7, which doesn't count, since the crystal absorbs at or near those wavelengths.", "Sunlight (AM1.5G) offers 17.6 mA/cm² above the band gap of 1.88 eV, of which a film 500 nm thick on a mirror, with no reflection at its front, absorbs 10.6 by direct transitions. With only the radiative loss of a perfect absorber with that gap, a film's efficiency would be 15.3%.", "Spin–orbit coupling, which is left out, narrows the least direct gap by 0.22 eV, and may move the onsets by as much. The absorption at 589 nm could then be much stronger. A solar cell's efficiency could be far from this one."]}, "run_times": {"this_property": ["HSE06 single point with band energies, 2 runs (9 atoms, 54 k-points, bands at 2 k-points): 21 to 46 s each on 16 vCPUs.", "r²SCAN+rVV10 single point with independent-particle optics (9 atoms, 54 k-points, 130 bands, k·p interpolation between the k-points): 30 s on 4 vCPUs (AMD EPYC).", "r²SCAN+rVV10 single point with independent-particle optics (9 atoms, 54 k-points, 1 k-point for the optics, 24 empty bands): 20 s on 4 vCPUs (AMD EPYC).", "Together these used 21 vCPU-minutes."]}}